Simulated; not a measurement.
{"formula": "Ga2O3", "space_group": "C2/m", "property": "a dopant's or impurity's charge states, levels and formation energy", "of": {"defect": "Zn on Ga's site", "site": ["Ga", "4i", 0.0905, 0, 0.2948]}, "series": ["Guests on Ga's site in Ga2O3 (C2/m)", "Zn on Ga's site in different crystals"], "results": {"r²SCAN": {"method": {"name": "r²SCAN supercell at one k-point, searched from several starting structures in PBEsol, corrected for its size, and set against HSE06's band edges, with the energies of the states that are stable or nearly so from a larger supercell of 160 atoms", "program": "VASP 6.6.1 for the supercells and the alignment of the band edges, and our DFT code for the host's permittivities, gap in HSE06 and competing phases, with our own scripts for the search, the relaxations and the size correction", "known_error": "As it's run here, 23 levels of single acceptors were 0.20 eV from measured ones on average, or 48% of their mean depth, and mostly too deep. It gave no value for 1 more, which may be the harder ones. The tests of the method as it's run here weren't blind: the calculation, and our rules for which values count, were refined after results on those cases had been seen, though nothing was fitted to them. With earlier builds and no larger supercell, a blind test missed our pass mark on 15 acceptors, whose depths were 0.20 eV from measured ones on average (75% of the mean depth), and mostly too large. Localised holes have come out as much as 0.8 eV too deep, which for Zn in Ga₂O₃ was 108% of the measured depth. Formation energies were checked only for 8 interstitial 3d metals in Si, and were 0.43 eV (16%) from measured ones on average, and mostly too low.", "formation_energies": "They are VASP's, all shifted by under 0.01 eV, which is our DFT code's difference from it on single points at a charge of −1, each with its own elements. That is because VASP's PAW files here are lighter."}, "values": {"host_band_gap_in_HSE06_eV": 4.2, "stable_charges": [0, -1], "further_charges_may_be_stable": true, "transition_levels": [{"charges": "0/-1", "rests_on": "the carrier's orbital in the distorted cell without it, which avoids self-interaction", "above_valence_band_eV": 1.47, "below_conduction_band_eV": 2.72, "kind": "hole localised at the defect"}], "formation_energy_with_fermi_level_at_valence_band_top_eV": {"0": 2.09, "-1": 3.56}, "formation_energy_with_fermi_level_in_mid_gap_eV": 1.46, "growth_for_these_energies": {"favours_the_defect": "most", "chemical_potentials_from_elements_at_0_K_eV": {"Zn": -2.56, "Ga": -3.57}, "in_equilibrium_with": ["O₂ gas at 1000 K and 1 bar", "solid ZnGa₂O₄ from the Materials Project"]}, "unpaired_electrons": {"0": 1, "-1": 0}, "capture_of_a_carrier": {"charge_before": 0, "captures": "electron", "zero_phonon_line_eV": 2.72, "relaxation_energy_eV": 1.08, "mean_phonon_energy_meV": 54, "huang_rhys_factor": 20.0, "classical_barrier_to_nonradiative_capture_eV": 0.63, "emission_peak_if_radiative_eV": 1.64, "emission_width_at_300_K_eV": 0.64}}, "bader_charges": {"method": "Bader's partition of r²SCAN's density in our DFT code, on VASP's structures and spins, in units of e. They are usually much smaller than formal charges.", "by_the_cell's_charge": {"−1": {"guest": 1.32, "atom_that_it_replaces": 1.95, "nearest_neighbours": [{"element": "O", "count": 4, "mean_charge": -1.32, "in_the_perfect_crystal": -1.33}]}}}, "second_code": {"method": "Our DFT code repeated the stable states in r²SCAN as single points on VASP's structures and spins, with its own PAW files and its own energies of the elements. It then searched each for a lower electronic state, with the spin free and the atoms held. The structures, the band edges, any change in a larger supercell and any hydrogen-like estimate are taken from the first calculation, so those aren't checked. For a localised carrier only the closed shell at its structure was repeated, since its energy is taken from that.", "levels_above_valence_band": {"(0/−1)": {"VASP_eV": 1.47, "dft_eV": 1.45, "difference_as_percent_of_the_gap": -0.6}}, "formation_energy_from_the_elements_in_mid_gap": {"VASP_eV": 2.47, "dft_eV": 2.47, "difference_as_percent": 0.0}, "search_by_charge": {"−1": "It found no state more than 0.05 eV lower."}}}, "HSE06": {"method": {"name": "HSE06 supercell at one k-point, with the atoms relaxed from where r²SCAN left them after a search in PBEsol, and corrected for its size, with r²SCAN's changes of energy in a larger supercell of 160 atoms", "program": "Our DFT code, after the semilocal runs in VASP 6.6.1, with our own scripts for the search, the relaxations and the size correction", "known_error": "As it's run here, 22 levels of single acceptors were 0.12 eV from measured ones on average, or 29% of their mean depth. It gave no value for 2 more, which may be the harder ones. The tests of the method as it's run here weren't blind: the calculation, and our rules for which values count, were refined after results on those cases had been seen, though nothing was fitted to them. It usually binds a localised hole less deeply than the study in r²SCAN does."}, "values": {"host_band_gap_eV": 4.21, "stable_charges": [1, 0, -1], "further_charges_may_be_stable": true, "transition_levels": [{"charges": "+1/0", "above_valence_band_eV": 0.72, "below_conduction_band_eV": 3.49}, {"charges": "0/-1", "above_valence_band_eV": 0.97, "below_conduction_band_eV": 3.23}], "capture_of_a_carrier": {"charge_before": 0, "captures": "electron", "zero_phonon_line_eV": 3.23, "relaxation_energy_eV": 1.21, "mean_phonon_energy_meV": 53, "huang_rhys_factor": 22.7, "classical_barrier_to_nonradiative_capture_eV": 0.85, "emission_peak_if_radiative_eV": 2.02, "emission_width_at_300_K_eV": 0.68}}}, "DD-RSH-CAM": {"method": {"name": "DD-RSH-CAM supercell at one k-point, with the atoms relaxed from where r²SCAN left them after a search in PBEsol, and corrected for its size, with r²SCAN's changes of energy in a larger supercell of 160 atoms", "program": "Our DFT code, after the semilocal runs in VASP 6.6.1, with our own scripts for the search, the relaxations and the size correction", "known_error": "As it's run here, 20 levels of single acceptors were 0.53 eV from measured ones on average, or 122% of their mean depth, and mostly too deep. We count that as a miss. It gave no value for 4 more, which may be the harder ones. The tests of the method as it's run here weren't blind: the calculation, and our rules for which values count, were refined after results on those cases had been seen, though nothing was fitted to them. Localised holes have come out over 1 eV too deep, which for Li in MgO is over 150% of the measured depth."}, "values": {"host_band_gap_eV": 5.72, "stable_charges": [1, 0, -1], "further_charges_may_be_stable": true, "transition_levels": [{"charges": "+1/0", "above_valence_band_eV": 1.92, "below_conduction_band_eV": 3.8}, {"charges": "0/-1", "above_valence_band_eV": 2.23, "below_conduction_band_eV": 3.5}], "capture_of_a_carrier": {"charge_before": 0, "captures": "electron", "zero_phonon_line_eV": 3.5, "relaxation_energy_eV": 1.47, "mean_phonon_energy_meV": 52, "huang_rhys_factor": 28.1, "classical_barrier_to_nonradiative_capture_eV": 0.7, "emission_peak_if_radiative_eV": 2.03, "emission_width_at_300_K_eV": 0.75}}}}, "agreement": "The functionals r²SCAN, HSE06 and DD-RSH-CAM agree that this defect can turn negative (an acceptor level), but not on whether it can also turn positive (a donor level): in r²SCAN it is stable at a charge of 0 and −1; in HSE06 and DD-RSH-CAM at +1, 0 and −1. A level counts here however deep it is, and needn't dope the crystal. Further charges may be stable in each. Of the levels that can be compared, (+1/0) differs most: HSE06 and DD-RSH-CAM put it 17% and 34% of the way up their gaps, and differ by 17% of the gap. These results aren't independent: the hybrids start from r²SCAN's structures and spins, or from each other's, and try no other charge, and r²SCAN takes HSE06's band edges.", "formation_energy_from_the_elements_in_mid_gap": {"about": "The guest comes from its element at 0 K, and any atom that it replaces returns to its own, so no compound limits their chemical potentials. The Fermi level is in the middle of HSE06's gap, and each method has its own lowest charge there. The elements have r²SCAN's structures and magnetic orders in each method, but for weak moments and moves worth under 0.05 eV, and any change that r²SCAN found in a larger supercell is added in each. Unless it's noted otherwise, the r²SCAN and rev-vdW-DF2 values are VASP's, shifted by our DFT code's difference from it on single points in r²SCAN. The HSE06 value comes from the same code and supercells as its levels, with no dispersion forces. The rev-vdW-DF2 value comes from single points in VASP on r²SCAN's structures and spins, at each charge within 0.5 eV of the lowest in r²SCAN. HSE06's and rev-vdW-DF2's formation energies haven't been checked against measurements.", "r²SCAN": {"program": "VASP, shifted towards our DFT code", "charge": -1, "energy_eV": 2.47}, "HSE06": {"program": "our DFT code", "charge": -1, "energy_eV": 2.48, "by_charge_with_fermi_level_at_valence_band_top_eV": {"+1": 2.89, "0": 3.61, "−1": 4.58}}, "rev-vdW-DF2": {"program": "VASP, shifted towards our DFT code", "charge": -1, "energy_eV": 2.41}, "agreement": {"on_the_sign": "they agree", "spread_eV": 0.07, "spread_as_percent_of_the_mean_size": 3}}, "explaining_quantities": {"about": "These are for the first supercell, and the charges that came out stable, except those whose energy is only an estimate. Each functional relaxes from the last one's structure, and stops once it's predicted to gain under 8 meV more (16 in r²SCAN, after its first step), so distances may be a few hundredths of an Å off its own minimum, or still the last one's. One k-point can split bonds that should be equal, by as much as 6% for a soft centre in a narrow gap, and so a splitting of that size doesn't show a real distortion. A guest's move off its site may be false too. Orbitals are Kohn–Sham ones at the supercell's one k-point, which misses the band edges, and count from that functional's own valence-band top with no correction for the cell's charge, so they aren't transition levels. The nearest atoms needn't all be bonded.", "host_band_edges_on_r²SCAN's_structure_with_the_mean_potentials_aligned": {"r²SCAN": {"valence_band_top_eV": 0.0, "conduction_band_bottom_eV": 3.0}, "HSE06": {"valence_band_top_eV": -0.86, "conduction_band_bottom_eV": 3.34}}, "host_static_permittivity_in_r²SCAN_principal_values": [10.1, 10.5, 12.4], "r²SCAN": {"moments_and_shares": "within VASP's atomic spheres", "nearest_atoms_of_the_replaced_atom_Å": {"O": [1.84, 1.84, 1.84, 1.87]}, "by_charge": {"0": {"nearest_atoms_Å": {"O": [1.88, 1.91, 1.92, 1.99]}, "guest_off_its_site_Å": 0.1, "largest_move_of_a_host_atom_Å": 0.19, "percent_of_the_trapped_carrier_on_the_guest": 4}, "-1": {"nearest_atoms_Å": {"O": [1.91, 1.93, 1.93, 1.96]}, "guest_off_its_site_Å": 0.02, "largest_move_of_a_host_atom_Å": 0.09, "the_cell's_moment_μB": 0, "highest_filled_orbital": {"eV": 0.36, "percent_on_the_guest": 11}, "lowest_empty_orbital": {"eV": 3.96, "percent_on_the_guest": 1}}}}, "HSE06": {"moments_and_shares": "Hirshfeld's and Voronoi's, in our DFT code", "nearest_atoms_of_the_replaced_atom_Å": {"O": [1.83, 1.84, 1.84, 1.87]}, "by_charge": {"+1": {"nearest_atoms_Å": {"O": [1.86, 1.9, 2.01, 2.01]}, "guest_off_its_site_Å": 0.18, "largest_move_of_a_host_atom_Å": 0.22, "the_cell's_moment_μB": 2, "moment_on_the_guest_μB": 0.03, "highest_filled_orbital": {"eV": 0.01, "percent_on_the_guest": 2}, "lowest_empty_orbital": {"eV": 1.86, "percent_on_the_guest": 2}}, "0": {"nearest_atoms_Å": {"O": [1.89, 1.92, 1.93, 2.01]}, "guest_off_its_site_Å": 0.11, "largest_move_of_a_host_atom_Å": 0.2, "the_cell's_moment_μB": 1, "moment_on_the_guest_μB": 0.01, "highest_filled_orbital": {"eV": 0.19, "percent_on_the_guest": 3}, "lowest_empty_orbital": {"eV": 1.77, "percent_on_the_guest": 2}}, "-1": {"nearest_atoms_Å": {"O": [1.92, 1.92, 1.92, 1.96]}, "guest_off_its_site_Å": 0.01, "largest_move_of_a_host_atom_Å": 0.1, "the_cell's_moment_μB": 0, "highest_filled_orbital": {"eV": 0.28, "percent_on_the_guest": 5}, "lowest_empty_orbital": {"eV": 5.17, "percent_on_the_guest": 1}}}}, "DD-RSH-CAM": {"moments_and_shares": "Hirshfeld's and Voronoi's, in our DFT code", "nearest_atoms_of_the_replaced_atom_Å": {"O": [1.83, 1.83, 1.83, 1.87]}, "by_charge": {"+1": {"nearest_atoms_Å": {"O": [1.85, 1.89, 2.03, 2.03]}, "guest_off_its_site_Å": 0.24, "largest_move_of_a_host_atom_Å": 0.17, "the_cell's_moment_μB": 2, "moment_on_the_guest_μB": 0.01, "highest_filled_orbital": {"eV": 0.0, "percent_on_the_guest": 1}, "lowest_empty_orbital": {"eV": 4.21, "percent_on_the_guest": 2}}, "0": {"nearest_atoms_Å": {"O": [1.89, 1.91, 1.93, 2.05]}, "guest_off_its_site_Å": 0.16, "largest_move_of_a_host_atom_Å": 0.18, "the_cell's_moment_μB": 1, "moment_on_the_guest_μB": 0.01, "highest_filled_orbital": {"eV": 0.14, "percent_on_the_guest": 2}, "lowest_empty_orbital": {"eV": 4.34, "percent_on_the_guest": 2}}, "-1": {"nearest_atoms_Å": {"O": [1.92, 1.93, 1.93, 1.97]}, "guest_off_its_site_Å": 0.01, "largest_move_of_a_host_atom_Å": 0.12, "the_cell's_moment_μB": 0, "highest_filled_orbital": {"eV": 0.26, "percent_on_the_guest": 3}, "lowest_empty_orbital": {"eV": 6.73, "percent_on_the_guest": 1}}}}}, "structure": {"host": {"relaxed_in": "r²SCAN", "relaxed_by": "our DFT code", "cell": {"a": 12.256, "b": 3.04, "c": 5.809, "beta": 103.81}, "sites": [["Ga", "4i", 0.0905, 0, 0.2948], ["Ga", "4i", 0.3413, 0, 0.1856], ["O", "4i", 0.1642, 0, 0.6091], ["O", "4i", 0.1733, 0, 0.0635], ["O", "4i", 0.4963, 0, 0.7562]], "starting_structure": "a measured one from the Crystallography Open Database"}, "defect_in_r²SCAN": {"supercell_vectors_Å": [[7.517, 1.52, -5.638], [-6.128, 7.599, -0.002], [4.74, 7.599, 5.643]], "the_16_nearest_atoms_from_the_guest_by_charge_Å": {"0": [["O", 0.45, -0.05, 1.83], ["O", -1.13, 1.51, -0.34], ["O", 1.32, -0.05, -1.4], ["O", -1.09, -1.62, -0.39], ["Ga", -0.1, 2.96, -0.03], ["Ga", -0.01, -3.14, -0.01], ["O", 2.79, 1.47, 0.51], ["Ga", 3.13, -0.05, -0.65], ["O", 2.79, -1.57, 0.51], ["Ga", 0.03, 1.46, 2.9], ["Ga", 0.05, -1.55, 2.93], ["O", -0.53, -1.58, -2.88], ["O", -3.35, -0.07, 0.5], ["Ga", -2.99, 1.48, -0.64], ["Ga", 1.43, 1.46, -2.73], ["O", -0.48, 1.47, -3.07]], "-1": [["O", 0.51, 0.0, 1.84], ["O", -1.06, 1.57, -0.33], ["O", -1.07, -1.57, -0.32], ["O", 1.38, 0.0, -1.39], ["Ga", -0.03, -3.01, -0.01], ["Ga", -0.03, 3.02, -0.02], ["Ga", 3.19, 0.0, -0.64], ["Ga", 0.11, -1.5, 2.92], ["Ga", 0.11, 1.51, 2.91], ["O", 2.86, -1.52, 0.53], ["O", 2.87, 1.53, 0.53], ["Ga", -2.92, 1.53, -0.62], ["Ga", -2.92, -1.52, -0.63], ["O", -3.32, 0.0, 0.53], ["O", -2.77, 0.0, -2.04], ["Ga", 1.49, -1.5, -2.71]]}}}, "notes": {"on all the methods": ["Charges from +1 to −1 were calculated, in a supercell of 80 atoms whose images lie 9.5 Å apart. There, at one mean-value k-point, away from Γ, VASP relaxed 62 defect structures with PBEsol, and then, with r²SCAN, the best at each charge that the defect held. A relaxation stops, often at its first step in the second functional, once it is predicted to gain under 4 meV more in the first or 8 meV in the second (16 after its first step), and that gain is counted. One that runs out of steps may have up to 50 meV left. The size correction (after Kumagai and Oba) uses a static permittivity of 10.1 to 12.5 by axis. Of the structures in PBEsol, 20 began from random distortions on the reported site, at charges of +1, 0 and −1. Where PBEsol left other forms near the best there, the lowest few were relaxed in r²SCAN too. That stage found no clearly lower state that is counted. Each of two sites of Ga had its own search through the charges. The numbers here are for the site Ga1, on which the defect costs least in r²SCAN, to within 0.05 eV, at a charge of 0.", "The levels on the other site are only for information, and are from r²SCAN's energies in the first supercell, counted from HSE06's valence-band top. On Ga2 it costs 0.03 eV more in mid-gap, and has (0/−1) at 1.38 eV.", "Only the nearest neighbours are listed, so longer bonds may be left out.", "An element's sites are numbered in the order in which the structure lists them.", "Every value leaves out spin–orbit coupling, which in r²SCAN hardly changes the host's gap.", "The host was relaxed with its symmetry kept. On a coarser k-mesh that both codes took, VASP's gap with the supercell's PAW files differs from our DFT code's in HSE06 by −0.022 eV (−0.5%), and in DD-RSH-CAM by −0.020 eV (−0.4%).", "DD-RSH-CAM's share of exact exchange comes from the electronic permittivity in r²SCAN, and wasn't made self-consistent. Fitted to the screening in the random-phase approximation on r²SCAN's bands, its inverse range is 1.48 Å⁻¹.", "The search can still miss a lower structure. In 91 settled defects of a random sample, twelve further random starting structures at each charge that they held lowered the least energy at some Fermi level by over 0.1 eV in 11, in r²SCAN's first supercell. The median of those falls was 0.4 eV (17% of the gap), and the largest 1.9 eV. Counting unstable charges too, 27 of 424 states fell by over 0.1 eV. This record's values include no such further random structures.", "To scale any error here, 0.1 eV is 2.4% of this crystal's gap in HSE06. The tests and other runs of ours that the methods' notes cite mostly used earlier builds of the programs."], "on r²SCAN": ["Aligned by the mean electrostatic potential, HSE06's valence-band top lies 0.86 eV below r²SCAN's, and its conduction-band bottom 0.34 eV above r²SCAN's, whose gap is 3.00 eV with the supercell's settings. Unless it is said below, a deep level stays put while those edges move, so its depth changes by that edge's shift.", "With r²SCAN, VASP also relaxed the states that are stable or nearly so in a larger supercell, of 160 atoms whose images lie 12.2 Å apart, and corrected them likewise. That changed their energies by +0.01 eV at 0, +0.02 eV at 0 with the hole trapped and −0.01 eV at −1. The results include those changes, while the structures and the relaxation that follows a capture are the first cell's. Any other charge takes the change of the nearest one that was repeated without a trapped carrier. Counting from the valence-band top, the first cell alone gave (0/−1) at 1.50 eV.", "At the level (0/−1) the hole is localised on a single O (one with 2 Ga and 1 Zn neighbours). Its energy is taken from the orbital that it empties, in the distorted cell with that orbital filled, since r²SCAN would spread it out, and moves with the valence-band top from r²SCAN to HSE06. It isn't known whether the defect can turn positive, since no starting structure put a second hole into the first one's distortion.", "At a charge of −1, it has 4 O at 1.91 to 1.96 Å, where Ga had 4 O at 1.83 to 1.87 Å. At a charge of 0 the defect has the localised hole. 70% of its orbital is on one O, with 12% on another O nearby. The first O's 2 bonds to Ga, of 1.81 to 1.88 Å, lengthen by between 0.10 and 0.14 Å, and its bond to Zn, of 1.93 Å, lengthens by 0.06 Å. Farther out, one O at 2.82 Å moves most, by 0.22 Å inwards.", "At a charge of 0 the defect can capture an electron from the conduction-band bottom, which frees 2.72 eV. The atoms then move, by 2.0 amu^½ Å in mass-weighted distance, and give 1.08 eV to phonons, so the emission peaks at 1.64 eV. Of that relaxation, 0.34 eV is the correction for the cell's size, mostly for the ions' polarisation beyond it. The motion and its forces are only those within the cell. By the forces that set off that motion, the phonons' mean energy is 54 meV, and so the Huang–Rhys factor is 20. That makes the band 0.57 eV wide at half its height in the cold, and 0.64 eV at 300 K. The two states' parabolas cross 0.63 eV up, which is the classical barrier to capture without light. Any error in HSE06's gap passes into these energies. Stiff modes rule the phonons' mean energy, so the Huang–Rhys factor is a lower bound. In our tests of an earlier version of this method in GaN, emission peaks were 0.15 to 0.9 eV too low, or 4 to 26% of its gap.", "By this method a hole also traps itself in the perfect crystal, by 0.68 eV, so no more than the rest of its depth binds it to the defect.", "O₂ is taken as no richer than at 1000 K and 1 bar, and all else is at 0 K. With the Fermi level less than 0.64 eV below the conduction-band bottom its energy is below zero, so it would form until it had pushed the Fermi level back.", "HSE06 often makes so wide a gap too narrow, by a few tenths of an eV or, in the widest, by over 2 eV, so levels may lie further from one edge or both than is given, and one just inside the true gap may be missed. The edges' error also passes into the formation energies of charged states, and of those with a shallow or localised carrier.", "The chemical potentials rest on energies at 0 K in r²SCAN, by our DFT code, of the elements, the host and any competing phases, each relaxed within its symmetry and searched for lower magnetic states in small cells. Those phases were picked from lists of known and predicted crystals by earlier calculations and learned potentials' estimates, so one may have been missed. Unmeasured cells that seem to be only the host with a little of the guest weren't counted."], "on HSE06": ["Our DFT code then relaxed the perfect cell and four of the defect's structures in HSE06, on the same lattice. The perfect cell's atoms moved by up to 0.02 Å, which gained 0.03 eV, and the defect's structures were given the same moves beforehand. The valence-band top and the gap of 4.21 eV are HSE06's by our DFT code for the crystal's own cell, whose atoms were relaxed likewise, but on a k-mesh and with its symmetry kept. That widened the gap by 0.01 eV.", "At each structure's end our DFT code searched for a lower electronic state, with the net spin free. The atoms were held in that search, so it can miss a state that is lower only once they have moved. For the states that count it found none more than 0.03 eV lower.", "With r²SCAN, VASP also relaxed the states that are stable or nearly so in a larger supercell, of 160 atoms whose images lie 12.2 Å apart, and corrected them likewise. That changed their energies by +0.02 eV at 0 and −0.01 eV at −1. HSE06 wasn't run in that cell, and its energies at those charges are given the same changes. Any other charge takes the change of the nearest one that was repeated without a trapped carrier. Where its own hole is spread and not trapped, that state takes the change of the one without it.", "As the Fermi level rises through the gap, the defect's charge goes from +1 to 0, then −1. (+1/0) lies 0.72 eV above the valence-band top and 3.49 eV below the conduction-band bottom. (0/−1) lies 0.97 eV above the valence-band top and 3.23 eV below the conduction-band bottom.", "Counting from the valence-band top, the study from r²SCAN's energies, in HSE06's gap of 4.20 eV on r²SCAN's structure, has (0/−1) at 1.47 eV. That study's energy at a charge of 0 isn't plain r²SCAN's, whose self-interaction tends to spread a carrier. The trapped hole's energy is taken from its orbital, as calculated in the same structure without that carrier.", "At a charge of −1, it has 4 O at 1.92 to 1.96 Å, where Ga had 4 O at 1.83 to 1.86 Å. At a charge of 0, with one unpaired electron and 72% of the atoms' spin on one O, it has 4 O at 1.89 to 2.01 Å, where Ga had 4 O at 1.83 to 1.86 Å. At a charge of +1, with two unpaired electrons and 71% of the atoms' spin on two O, it has 4 O at 1.86 to 2.01 Å, where Ga had 4 O at 1.83 to 1.86 Å.", "The defect's own relaxation in HSE06 gained 0.60 eV at +1, 0.03 eV at 0 and 0.01 eV at −1. With self-interaction taken out, the study in r²SCAN traps a hole 1.47 eV from the valence-band top, at a charge of 0. Methods can differ by half an eV or more on such a carrier, even on one structure.", "At a charge of 0 the defect can capture an electron from the conduction-band bottom, which frees 3.23 eV. The atoms then move, by 2.2 amu^½ Å in mass-weighted distance, and give 1.21 eV to phonons, so the emission peaks at 2.02 eV. Of that relaxation, 0.35 eV is the correction for the cell's size, mostly for the ions' polarisation beyond it. The motion and its forces are only those within the cell. By the forces that set off that motion, the phonons' mean energy is 53 meV, and so the Huang–Rhys factor is 23. That makes the band 0.60 eV wide at half its height in the cold, and 0.68 eV at 300 K. The two states' parabolas cross 0.85 eV up, which is the classical barrier to capture without light. Any error in HSE06's gap passes into these energies. Stiff modes rule the phonons' mean energy, so the Huang–Rhys factor is a lower bound. This hybrid's light, as it's calculated here, wasn't checked against measurement.", "No starting structure put a second hole into the first one's distortion, so a state with two may lie lower than any here, which would deepen its level or add one.", "HSE06 often makes so wide a gap too narrow, by a few tenths of an eV or, in the widest, by over 2 eV, so levels may lie further from one edge or both than is given, and one just inside the true gap may be missed.", "The search can miss holes that are trapped on separate anions, and the hybrid was given a further start for them only where its notes say so, on one choice of atoms. So a state with several holes may lie lower than any here, by some tenths of an eV or more, which would move or add levels on the valence band's side."], "on DD-RSH-CAM": ["Our DFT code then relaxed the perfect cell and four of the defect's structures in DD-RSH-CAM, on the same lattice. The perfect cell's atoms moved by up to 0.06 Å, which gained 0.18 eV, and the defect's structures were given the same moves beforehand. The valence-band top and the gap of 5.72 eV are DD-RSH-CAM's by our DFT code for the crystal's own cell, whose atoms were relaxed likewise, but on a k-mesh and with its symmetry kept. That widened the gap by 0.04 eV. DD-RSH-CAM's share of exact exchange falls from 100% at short range to 26% at long range, which is the inverse of the crystal's electronic permittivity, and is half way between at 0.3 Å.", "At each structure's end our DFT code searched for a lower electronic state, with the net spin free. The atoms were held in that search, so it can miss a state that is lower only once they have moved. For the states that count it found none more than 0.03 eV lower.", "With r²SCAN, VASP also relaxed the states that are stable or nearly so in a larger supercell, of 160 atoms whose images lie 12.2 Å apart, and corrected them likewise. That changed their energies by +0.02 eV at 0 and −0.01 eV at −1. DD-RSH-CAM wasn't run in that cell, and its energies at those charges are given the same changes. Any other charge takes the change of the nearest one that was repeated without a trapped carrier. Where its own hole is spread and not trapped, that state takes the change of the one without it.", "As the Fermi level rises through the gap, the defect's charge goes from +1 to 0, then −1. (+1/0) lies 1.92 eV above the valence-band top and 3.80 eV below the conduction-band bottom. (0/−1) lies 2.23 eV above the valence-band top and 3.50 eV below the conduction-band bottom.", "Counting from the valence-band top, the study from r²SCAN's energies, in HSE06's gap of 4.2 eV, has (0/−1) at 1.47 eV. That puts (0/−1) 2.72 eV below HSE06's conduction-band bottom. That study's energy at a charge of 0 isn't plain r²SCAN's, whose self-interaction tends to spread a carrier. The trapped hole's energy is taken from its orbital, as calculated in the same structure without that carrier.", "At a charge of −1, it has 4 O at 1.92 to 1.97 Å, where Ga had 4 O at 1.83 to 1.87 Å. At a charge of 0, with one unpaired electron and 86% of the atoms' spin on one O, it has 4 O at 1.89 to 2.05 Å, where Ga had 4 O at 1.83 to 1.87 Å. At a charge of +1, with two unpaired electrons and 85% of the atoms' spin on two O, it has 4 O at 1.85 to 2.03 Å, where Ga had 4 O at 1.83 to 1.87 Å.", "The defect's own relaxation in DD-RSH-CAM gained 1.00 eV at +1, 0.09 eV at 0 and 0.03 eV at −1. With self-interaction taken out, the study in r²SCAN traps a hole 1.47 eV from the valence-band top, at a charge of 0. Methods can differ by half an eV or more on such a carrier, even on one structure.", "At a charge of 0 the defect can capture an electron from the conduction-band bottom, which frees 3.50 eV. The atoms then move, by 2.6 amu^½ Å in mass-weighted distance, and give 1.47 eV to phonons, so the emission peaks at 2.03 eV. Of that relaxation, 0.37 eV is the correction for the cell's size, mostly for the ions' polarisation beyond it. The motion and its forces are only those within the cell. By the forces that set off that motion, the phonons' mean energy is 52 meV, and so the Huang–Rhys factor is 28. That makes the band 0.65 eV wide at half its height in the cold, and 0.75 eV at 300 K. The two states' parabolas cross 0.70 eV up, which is the classical barrier to capture without light. Any error in DD-RSH-CAM's gap passes into these energies. Stiff modes rule the phonons' mean energy, so the Huang–Rhys factor is a lower bound. This hybrid's light, as it's calculated here, wasn't checked against measurement.", "No starting structure put a second hole into the first one's distortion, so a state with two may lie lower than any here, which would deepen its level or add one.", "In our tests on oxides of Zn, Cd or main-group metals, DD-RSH-CAM's gap was usually wider than the measured one, in nine of them by 0.7 eV on average. So this gap may be too wide, and levels may lie nearer one edge or both than is given.", "The search can miss holes that are trapped on separate anions, and the hybrid was given a further start for them only where its notes say so, on one choice of atoms. So a state with several holes may lie lower than any here, by some tenths of an eV or more, which would move or add levels on the valence band's side."]}, "run_times": ["HSE06 single point, with a search for lower states, in our DFT code (80 atoms): 228 s on 8 vCPUs (AMD EPYC).", "HSE06 relaxation, with a search for lower states, in our DFT code (80 atoms): 163 s on 8 vCPUs (AMD EPYC).", "HSE06 band edges of the host in our DFT code (10 atoms): 18 s on 16 vCPUs (AMD EPYC).", "HSE06 relaxation of the host's own cell in our DFT code (10 atoms): 97 s on 8 vCPUs (Intel Xeon).", "HSE06 band edges of the host in our DFT code (10 atoms): 29 s on 8 vCPUs (AMD EPYC).", "HSE06 relaxation, with a search for lower states, in our DFT code, 4 runs (80 atoms): 16 to 41 s each on one H200.", "DD-RSH-CAM single point, with a search for lower states, in our DFT code (80 atoms): 378 s on 8 vCPUs (AMD EPYC).", "DD-RSH-CAM relaxation, with a search for lower states, in our DFT code (80 atoms): 300 s on 8 vCPUs (AMD EPYC).", "DD-RSH-CAM band edges of the host in our DFT code (10 atoms): 24 s on 16 vCPUs (AMD EPYC).", "DD-RSH-CAM relaxation of the host's own cell in our DFT code (10 atoms): 240 s on 8 vCPUs (Intel Xeon).", "DD-RSH-CAM band edges of the host in our DFT code (10 atoms): 210 s on 8 vCPUs (Intel Xeon).", "DD-RSH-CAM relaxation, with a search for lower states, in our DFT code, 4 runs (80 atoms): 22 to 45 s each on one H200.", "HSE06 single point, with a search for lower states, in our DFT code (80 atoms): 13 s on one H100.", "DD-RSH-CAM single point, with a search for lower states, in our DFT code (80 atoms): 15 s on one H200.", "HSE06 single point of a reference in our DFT code, 2 runs (2 to 4 atoms): 28 to 37 s each on 8 vCPUs (AMD EPYC).", "r²SCAN single point, with a search for lower states, in our DFT code, 3 runs (80 atoms): 33 to 55 s each on 8 vCPUs (AMD EPYC).", "r²SCAN single point of a reference in our DFT code, 2 runs (2 to 4 atoms): 4 to 6 s each on 8 vCPUs (AMD EPYC)."]}